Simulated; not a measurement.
{"material": "IrGa on 3C-SiC(001)", "family": "contacts to silicon carbide", "design": {"semiconductor": "3C-SiC", "face": "(001)", "contact": "IrGa"}, "name": "IrGa on 3C-SiC(001)", "semiconductor": "3C-SiC", "semiconductor_face": "(001)", "contact": "IrGa", "contact_structure": "relaxed from COD 1523837", "contact_space_group": "Pm-3m", "spin": "none, so any magnetic order is left out", "terminating_element": null, "segregated_element": null, "method": "Periodic cells of alternating semiconductor and contact, each with two interfaces and its own orientation of the contact, which takes the strain. The learned potential PET-MAD chose each cell's endings and arrangement. Our DFT code then relaxed all but the semiconductor's middle in r²SCAN (PAW, 480 eV). A barrier joins r²SCAN's Fermi level to the bulk's HSE06 band edges through the electrostatic potential in that middle, with spin–orbit coupling in the valence edge. It and the interface energy are means of the cell's two interfaces. The interface energy is against the bulk semiconductor and the strained contact, whose strain energy is the learned potential's, at the chemical potentials given, and against the pure element for any added atoms. A relaxation has settled once its forces are under 0.12 eV/Å and the next step promises under 0.03 eV, or once they are under 0.35 eV/Å and two steps have gained under 0.03 eV.", "check_against_measurements": {"summary": "This method failed its comparison with measurements on such contacts. Against 8 published barriers of cleanly laid or reacted contacts on bare 6H-SiC, it was 0.39 eV off (root mean square), and 0.18 eV too high on average. Seven more, on oxygen-covered 3C-SiC, were 0.71 eV too low. Over all 15, the difference between two contacts was 0.51 eV off, which is worse than the 0.41 eV of predicting none, and had the right sign in only 12 of 23 pairs that differ by 0.2 eV or more. Most compounds, and interface energies, are unchecked. The calculated gaps are 0.11 to 0.14 eV under the measured ones in Hara's thesis (Kyoto University). So these values are this method's, and aren't known to be a real contact's.", "properties": {}}, "notes": ["a negative interface energy may mean that the two crystals gain by reacting, or may come from a free chemical potential's being put in the middle of its range. The barrier is that of the arrangements found, and another search could give a different one", "every interface is clean and at 0 K; the search lets the outer 3 to 4 Å of each crystal mix, which for a reactive metal can take up most or all of the contact, as that may be only 11 Å thick", "the search is short and can miss the lowest arrangement, and the barriers have no image lowering or band bending", "the k-mesh is shifted to leave out the zone's centre, so states at a band's very edge aren't sampled; a negative barrier means that the Fermi level lies in the band, and its size is rough", "VASP supplied the band edges' small steps from the k-mesh to the true extrema, and the spin–orbit shift"], "electron_barrier_eV": 0.9, "hole_barrier_eV": 1.32, "hse06_band_gap_eV": 2.22, "interface_energy_J_per_m2": -0.16, "values_are": "means over the cells", "cells_without_a_result": 0, "barrier_standard_error_eV": 0.27, "barrier_standard_error_is": "from the 0.27 eV by which such a contact's cells usually scatter", "chemical_potentials_against_the_elements_eV": {"Si": -0.36, "C": -0.36, "Ir": -0.43, "Ga": -0.43}, "cells": [{"contact_face": "(100)", "contact_strains_percent": [1.7, 1.7], "area_angstrom2": 37.9, "formula": "C40Ga16Ir20Si44", "electron_barrier_eV": 0.9, "hole_barrier_eV": 1.32, "interface_energy_J_per_m2": -0.16, "k_mesh": [4, 4, 1], "largest_force_eV_per_angstrom": 0.072, "relaxation_settled": true, "thickest_mixed_layer_angstrom": 0.0, "contact_atoms": 36, "contact_atoms_over_3.6_angstrom_from_the_semiconductors": 20, "structure_from_the_learned_potential": {"lattice_angstrom": [[6.157, 0.0, 0.0], [0.0, 6.157, 0.0], [1.538, -1.558, 37.337]], "species": ["Ir", "Ir", "Ir", "Ir", "Ga", "Ga", "Ga", "Ga", "Ir", "Ir", "Ir", "Ir", "Si", "Si", "Si", "Si", "C", "C", "C", "C", "Si", "Si", "Si", "Si", "C", "C", "C", "C", "Si", "Si", "Si", "Si", "C", "C", "C", "C", "Si", "Si", "Si", "Si", "C", "C", "C", "C", "Si", "Si", "Si", "Si", "C", "C", "C", "C", "Si", "Si", "Si", "Si", "C", "C", "C", "C", "Si", "Si", "Si", "Si", "C", "C", "C", "C", "Si", "Si", "Si", "Si", "C", "C", "C", "C", "Si", "Si", "Si", "Si", "C", "C", "C", "C", "Si", "Si", "Si", "Si", "C", "C", "C", "C", "Si", "Si", "Si", "Si", "Ir", "Ir", "Ir", "Ir", "Ga", "Ga", "Ga", "Ga", "Ir", "Ir", "Ir", "Ir", "Ga", "Ga", "Ga", "Ga", "Ir", "Ir", "Ir", "Ir", "Ga", "Ga", "Ga", "Ga"], "cartesian_positions_angstrom": [[0.003, 4.629, -15.165], [3.081, 1.55, -15.165], [3.081, 4.629, -15.165], [0.003, 1.55, -15.165], [4.62, 0.007, -13.605], [1.541, 0.007, -13.605], [4.62, 3.086, -13.605], [1.541, 3.086, -13.605], [6.158, 4.623, -12.198], [3.079, 4.623, -12.198], [6.158, 1.544, -12.198], [3.079, 1.544, -12.198], [1.54, 4.624, -10.366], [4.618, 1.546, -10.366], [1.54, 1.546, -10.366], [4.618, 4.624, -10.366], [1.539, 6.162, -9.254], [4.618, 6.162, -9.254], [1.538, 3.084, -9.253], [4.618, 3.084, -9.253], [3.078, 6.162, -8.173], [0.0, 6.161, -8.172], [3.079, 3.082, -8.173], [0.0, 3.083, -8.172], [3.078, 1.543, -7.082], [-0.0, 4.622, -7.08], [3.078, 4.622, -7.082], [-0.0, 1.543, -7.082], [4.618, 1.542, -5.992], [1.539, 1.542, -5.992], [1.54, 4.62, -5.991], [4.617, 4.62, -5.991], [1.539, 0.002, -4.899], [1.539, 3.08, -4.899], [4.618, 0.002, -4.899], [4.618, 3.08, -4.899], [3.079, 3.079, -3.81], [3.079, 0.0, -3.81], [6.157, 3.079, -3.81], [6.157, 0.0, -3.81], [3.079, 4.618, -2.721], [3.079, 1.539, -2.721], [6.157, 4.618, -2.721], [6.157, 1.539, -2.721], [4.618, 1.539, -1.633], [4.618, 4.618, -1.633], [1.539, 1.539, -1.633], [1.539, 4.618, -1.633], [4.618, 3.079, -0.544], [4.618, 0.0, -0.544], [1.539, 3.079, -0.544], [1.539, 0.0, -0.544], [0.0, 0.0, 0.544], [0.0, 3.079, 0.544], [3.079, 0.0, 0.544], [3.079, 3.079, 0.544], [0.0, 1.539, 1.633], [0.0, 4.618, 1.633], [3.079, 1.539, 1.633], [3.079, 4.618, 1.633], [1.539, 4.618, 2.721], [1.539, 1.539, 2.721], [4.618, 4.618, 2.721], [4.618, 1.539, 2.721], [1.539, 0.0, 3.81], [1.539, 3.079, 3.81], [4.618, 0.0, 3.81], [4.618, 3.079, 3.81], [3.079, 3.077, 4.901], [3.079, -0.002, 4.9], [6.158, 3.076, 4.901], [6.158, -0.002, 4.901], [3.079, 1.537, 5.989], [3.079, 4.616, 5.99], [6.157, 4.615, 5.99], [0.0, 1.537, 5.99], [4.618, 1.537, 7.082], [1.54, 4.615, 7.082], [4.618, 4.615, 7.083], [1.54, 1.536, 7.082], [4.618, 3.075, 8.173], [1.539, 6.154, 8.173], [4.618, -0.003, 8.172], [1.539, 3.075, 8.171], [6.158, 3.074, 9.264], [6.158, 6.152, 9.264], [3.079, -0.005, 9.264], [3.079, 3.074, 9.264], [6.158, 1.534, 10.345], [6.158, 4.612, 10.345], [3.079, 1.534, 10.345], [3.079, 4.612, 10.345], [4.62, 1.533, 11.458], [1.541, 4.611, 11.458], [1.541, 1.533, 11.458], [4.62, 4.611, 11.458], [1.54, 3.07, 13.286], [4.618, 6.149, 13.286], [4.618, 3.07, 13.286], [1.54, 6.149, 13.286], [0.002, 4.61, 14.694], [0.002, 1.531, 14.694], [3.08, 4.61, 14.694], [3.08, 1.531, 14.694], [1.542, 3.072, 16.253], [4.62, 6.15, 16.253], [4.62, 3.072, 16.253], [1.542, 6.15, 16.253], [3.081, 1.531, 17.713], [3.081, 4.61, 17.713], [0.002, 1.531, 17.713], [0.002, 4.61, 17.713], [1.541, 6.15, 19.212], [1.541, 3.071, 19.212], [4.62, 6.15, 19.212], [4.62, 3.071, 19.212], [3.08, 1.53, 20.712], [3.08, 4.609, 20.712], [0.002, 1.53, 20.712], [0.002, 4.609, 20.712]]}, "structure_relaxed_in_r2scan": {"lattice_angstrom": [[6.157, 0.0, 0.0], [0.0, 6.157, 0.0], [1.54, -1.554, 37.289]], "species": ["Ir", "Ir", "Ir", "Ir", "Ga", "Ga", "Ga", "Ga", "Ir", "Ir", "Ir", "Ir", "Si", "Si", "Si", "Si", "C", "C", "C", "C", "Si", "Si", "Si", "Si", "C", "C", "C", "C", "Si", "Si", "Si", "Si", "C", "C", "C", "C", "Si", "Si", "Si", "Si", "C", "C", "C", "C", "Si", "Si", "Si", "Si", "C", "C", "C", "C", "Si", "Si", "Si", "Si", "C", "C", "C", "C", "Si", "Si", "Si", "Si", "C", "C", "C", "C", "Si", "Si", "Si", "Si", "C", "C", "C", "C", "Si", "Si", "Si", "Si", "C", "C", "C", "C", "Si", "Si", "Si", "Si", "C", "C", "C", "C", "Si", "Si", "Si", "Si", "Ir", "Ir", "Ir", "Ir", "Ga", "Ga", "Ga", "Ga", "Ir", "Ir", "Ir", "Ir", "Ga", "Ga", "Ga", "Ga", "Ir", "Ir", "Ir", "Ir", "Ga", "Ga", "Ga", "Ga"], "cartesian_positions_angstrom": [[0.001, 4.625, -15.152], [3.079, 1.546, -15.152], [3.079, 4.625, -15.152], [0.001, 1.546, -15.152], [4.618, 0.005, -13.579], [1.54, 0.005, -13.579], [4.618, 3.084, -13.579], [1.54, 3.084, -13.579], [6.157, 4.622, -12.209], [3.079, 4.622, -12.209], [6.157, 1.544, -12.209], [3.079, 1.544, -12.209], [1.54, 4.62, -10.376], [4.618, 1.541, -10.376], [1.539, 1.541, -10.376], [4.618, 4.62, -10.376], [1.54, 6.159, -9.273], [4.618, 6.159, -9.273], [1.54, 3.08, -9.273], [4.618, 3.08, -9.273], [3.079, 6.158, -8.178], [0.0, 6.158, -8.178], [3.079, 3.08, -8.177], [0.0, 3.08, -8.178], [3.078, 1.54, -7.088], [-0.0, 4.619, -7.088], [3.078, 4.619, -7.088], [-0.0, 1.54, -7.088], [4.618, 1.54, -5.994], [1.539, 1.54, -5.994], [1.539, 4.619, -5.994], [4.618, 4.619, -5.994], [1.539, 0.001, -4.903], [1.539, 3.079, -4.903], [4.618, 0.001, -4.903], [4.618, 3.079, -4.903], [3.079, 3.079, -3.81], [3.079, 0.0, -3.81], [6.157, 3.079, -3.81], [6.157, 0.0, -3.81], [3.079, 4.618, -2.721], [3.079, 1.539, -2.721], [6.157, 4.618, -2.721], [6.157, 1.539, -2.721], [4.618, 1.539, -1.633], [4.618, 4.618, -1.633], [1.539, 1.539, -1.633], [1.539, 4.618, -1.633], [4.618, 3.079, -0.544], [4.618, 0.0, -0.544], [1.539, 3.079, -0.544], [1.539, 0.0, -0.544], [0.0, 0.0, 0.544], [0.0, 3.079, 0.544], [3.079, 0.0, 0.544], [3.079, 3.079, 0.544], [0.0, 1.539, 1.633], [0.0, 4.618, 1.633], [3.079, 1.539, 1.633], [3.079, 4.618, 1.633], [1.539, 4.618, 2.721], [1.539, 1.539, 2.721], [4.618, 4.618, 2.721], [4.618, 1.539, 2.721], [1.539, 0.0, 3.81], [1.539, 3.079, 3.81], [4.618, 0.0, 3.81], [4.618, 3.079, 3.81], [3.079, 3.077, 4.902], [3.079, -0.002, 4.902], [6.157, 3.077, 4.902], [6.157, -0.002, 4.902], [3.079, 1.537, 5.995], [3.079, 4.616, 5.995], [6.158, 4.616, 5.995], [0.0, 1.537, 5.995], [4.618, 1.537, 7.086], [1.54, 4.616, 7.087], [4.618, 4.616, 7.086], [1.54, 1.537, 7.087], [4.618, 3.076, 8.18], [1.54, 6.155, 8.18], [4.618, -0.002, 8.181], [1.54, 3.076, 8.181], [6.157, 3.075, 9.27], [6.158, 6.154, 9.27], [3.079, -0.004, 9.27], [3.079, 3.075, 9.27], [6.158, 1.536, 10.366], [6.158, 4.614, 10.366], [3.079, 1.536, 10.366], [3.079, 4.614, 10.366], [4.618, 1.535, 11.469], [1.54, 4.613, 11.469], [1.54, 1.535, 11.469], [4.618, 4.613, 11.469], [1.54, 3.073, 13.302], [4.619, 6.152, 13.302], [4.619, 3.073, 13.302], [1.54, 6.152, 13.302], [0.001, 4.612, 14.674], [0.001, 1.534, 14.674], [3.08, 4.612, 14.674], [3.08, 1.534, 14.674], [1.541, 3.072, 16.247], [4.62, 6.15, 16.247], [4.62, 3.072, 16.247], [1.541, 6.15, 16.247], [3.08, 1.532, 17.694], [3.08, 4.611, 17.694], [0.002, 1.532, 17.694], [0.002, 4.611, 17.694], [1.541, 6.149, 19.193], [1.541, 3.071, 19.193], [4.62, 6.149, 19.193], [4.62, 3.071, 19.193], [3.08, 1.532, 20.692], [3.08, 4.61, 20.692], [0.002, 1.532, 20.692], [0.002, 4.61, 20.692]]}}], "notes_on_the_results": {"notes": ["the chemical potentials given are in the middle of the range that the two crystals allow; the search could add or remove atoms at those, as if from a reservoir, and the interface energy includes what that gained; had the two crystals been their only source, with pure elements left over, the same cells would give about 0.5 J/m², or less if those elements reacted in turn"]}, "run_times": ["structure search with the learned potential PET-MAD, 2 runs (120 to 139 atoms): 707 to 736 s each on 16 vCPUs (AMD EPYC).", "r²SCAN relaxation in our DFT code (120 atoms): 41 s on 16 vCPUs (AMD EPYC).", "r²SCAN single point in our DFT code (120 atoms): 168 s on 16 vCPUs (AMD EPYC)."]}